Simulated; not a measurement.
{"property": "core-level binding energies and their shifts (XPS)", "surface": "bare TiN(100)", "species": "TaF5 (tantalum pentafluoride), adsorbed whole. Its Ta is bonded to 1 N of the surface; 4 of its F are each bonded to 1 Ti of the surface.", "structure_from": "r²SCAN+rVV10 in our DFT code relaxed it, after a search with a learned potential. It's the lowest structure found in which the adsorbate stays whole, and its reactions, which may lead lower, weren't searched for. In that functional it lies at -3.86 eV from the clean slab and the free adsorbate.", "series": ["Core levels after adsorption of compounds of Ta on bare TiN(100), changing the ligands", "Core levels after adsorption of TaF5 on the metals, nitrides and oxides that meet in selective deposition, changing the surface"], "slab": "The slab was cut from the bulk crystal, with 4 atomic layers. The lowest 2 are held at the bulk's places. Here its cell has 52 Ti, 52 N, Ta and 5 F in all, on 1.16 nm², which makes 0.86 of the added species per nm².", "definition": "A binding energy is the energy that takes one electron out of that atom's core shell, with the other electrons relaxed and the nuclei held, as in the main line of an X-ray photoelectron spectrum (XPS). It counts from the Fermi level. For a shift from a gas, the clean face's work function is added. A shift is this line less the other, so that a positive one is a higher binding energy. Its initial-state part is the change in the depth of the shell's Kohn–Sham level without a hole, and its final-state part is the rest, which is negative where the hole is better screened. Satellites, multiplets and vibrations are left out.", "method": "Plane-wave PAW DFT in VASP 6.6.1, in r²SCAN, RPBE and PBEsol, all on that one structure, with a cutoff of 450 eV, real-space projectors, Gaussian smearing of 0.15 eV, a Γ-centred 3×3 mesh, and the Coulomb kernel cut off across the vacuum. The PAW files are Ti_sv, N_GW, Ta_pv and F. Each energy is the difference of two self-consistent total energies, with and without the hole (ΔSCF). The hole is spherical and has no spin, and the rest of the core is frozen. The runs have no spin. The electron goes to the Fermi level. Our own classical correction, for a charge and its mirror image with the calculated dipole, takes out the repulsion of the hole's periodic images. Charges are Bader's, from critic2, and count the hole's own. They're only a rough guide to a shift, since a hole makes its atom's basin swell, and the border between two atoms of one element moves easily. So a species' gain of Bader electrons overstates what the hole draws from the slab, most of all where its atom is bonded to the surface. A bond here is a distance within about 0.4 Å of the sum of two covalent radii.", "scale": "The calculation gives only differences, so each functional is made to match one measured line of each element, which no shift depends on: Ta 4f7/2 at 21.6 eV from the Fermi level in tantalum (as given by the X-Ray Data Booklet); F 1s at 694.31 eV in HF gas (as given by Beach, 1985); Ti 2p3/2 at 453.8 eV from the Fermi level in titanium (as given by the X-Ray Data Booklet); N 1s at 405.52 eV in NH3 gas (as given by Jana and Herbert, 2023).", "known_errors": "Our lab check was on faces of metals, clean and with atoms or small molecules. r²SCAN missed 19 measured shifts of the substrate's own top atoms by 0.07 eV on average, or 20% of their mean size (RPBE by 0.06 eV and PBEsol by 0.06 eV), and by 0.1 at most, and had the right sign in 15 of the 15 of 0.2 eV or more. It missed 34 binding energies by 0.20 eV on average, or 0.05% (RPBE by 0.26 eV and PBEsol by 0.27 eV), and by 0.7 at most. In a change of those from one species or surface to another it missed by 0.29 eV, or 23% of the changes' mean size. That met our own marks. It had no case like this one, with such a species on this sort of substrate, so these values' errors may be larger. A transition metal's own line in a compound is less sure: r²SCAN missed 6 measured shifts of Ti, Cr, Fe and Co between gases by 0.45 eV on average, or 18% (HSE06 by 0.30 eV). The scale of Ta and Ti is set in a metallic crystal, and carries over to other materials less well. On such scales r²SCAN's binding energies of gases were off from measurements by -0.1 to +0.1 eV for Sn, -1.2 to -0.3 eV for Ti, -1.1 to -0.3 eV for Cr, +0.3 to +0.4 eV for Fe and +0.2 to +0.9 eV for Co (at most 0.3%), and no other element was tested. A distance between such a line and another element's has that error too, and shifts between like compounds should be surer. On the molecules by which we chose the PAW files, r²SCAN's shifts differed on average from those of all-electron PySCF, whose whole core relaxes, by 0.19 eV for Ta (6%; 3 molecules; 0.07 eV in the final-state part alone), 0.03 eV for F (3%; 8 molecules; 0.01 eV in the final-state part alone), 0.09 eV for Ti (3%; 3 molecules; 0.10 eV in the final-state part alone) and 0.04 eV for N (1%; 8 molecules; 0.02 eV in the final-state part alone). In tests on Al, Cu or Ru, a line moved by 0.02 eV on average and 0.07 at most with the holes twice as far apart, at the same coverage (6 holes, in PBEsol); by 0.01 eV on average and 0.02 at most with a finer k-mesh (6 holes, in PBEsol); by 0.04 eV on average and 0.14 at most with a cutoff of 600 eV and exact projectors (6 holes, in r²SCAN). At the top of a tall species the holes' distance moved one by 0.11 eV. No thicker slab of a metal was tested. No shift of a surface species from a free molecule was checked against measurements, and such a one also has the error of the face's vacuum level. The lines are for this coverage, and include the field of the species in the other cells. In three PBEsol tests outside metals, a quarter of the coverage moved a line by 0.14 to 0.37 eV, or 14 to 27% of the species' change to the vacuum level. A line also depends on its structure: bonds 0.02 Å shorter moved one molecule's Hf 4f by 0.22 eV.", "substrate": {"about": "Its own lines are of a hole in a supercell of 128 atoms of the bulk crystal, at the slab's calculated lattice. The scales' crystals have lattices of their own, so even a pure metal's line can differ a little from the one that sets its scale.", "binding_energy_eV": {"Ti 2p3/2": {"r²SCAN": 454.73, "RPBE": 454.75, "PBEsol": 454.76}, "N 1s": {"r²SCAN": 397.22, "RPBE": 397.22, "PBEsol": 397.43}}, "clean_face's_work_function_eV": {"r²SCAN": 2.71, "RPBE": 2.63, "PBEsol": 2.91}, "work_function_with_the_species_in_r²SCAN_eV": 4.07}, "lines": [{"line": "Ta 4f7/2", "atom": "Ta1", "which_is": "Ta in TaF5, bonded to 5 F, and to N of the surface", "atoms_like_it_with_itself": 1, "bond_lengths_ang": {"F": [1.9, 1.97, 1.97, 1.97, 1.97], "surface N": [2.03]}, "height_over_the_clean_face's_outermost_heavy_atom_ang": 2.1, "binding_energy_eV": {"r²SCAN": 25.75, "RPBE": 25.46, "PBEsol": 25.37}, "shifts": [{"from": "free TaF5's Ta bonded to 5 F", "eV": {"r²SCAN": -7.52, "RPBE": -7.24, "PBEsol": -7.06}, "initial-state_part_in_r²SCAN_eV": -2.59, "final-state_part_in_r²SCAN_eV": -4.93}], "in_r²SCAN": {"bader_charge_without_and_with_the_hole_e": [2.86, 2.45], "species'_gain_of_bader_electrons_with_the_hole": 1.27, "correction_for_the_hole's_images_already_included_eV": 0.0}}, {"line": "F 1s", "atom": "F2", "which_is": "F in TaF5, bonded to Ta, and to Ti of the surface", "atoms_like_it_with_itself": 4, "bond_lengths_ang": {"Ta": [1.97], "surface Ti": [2.18]}, "height_over_the_clean_face's_outermost_heavy_atom_ang": 2.1, "binding_energy_eV": {"r²SCAN": 685.91, "RPBE": 685.75, "PBEsol": 685.8}, "shifts": [{"from": "free TaF5's F bonded to Ta (the mean of 5 such atoms, at 693.10 eV in r²SCAN, which lie from 692.56 to 693.46)", "eV": {"r²SCAN": -4.48, "RPBE": -4.5, "PBEsol": -4.38}, "initial-state_part_in_r²SCAN_eV": -1.7, "final-state_part_in_r²SCAN_eV": -2.78}], "in_r²SCAN": {"bader_charge_without_and_with_the_hole_e": [-0.72, -0.03], "species'_gain_of_bader_electrons_with_the_hole": 0.62, "correction_for_the_hole's_images_already_included_eV": -0.01}}, {"line": "F 1s", "atom": "F3", "which_is": "F in TaF5, bonded to Ta", "atoms_like_it_with_itself": 1, "bond_lengths_ang": {"Ta": [1.9]}, "height_over_the_clean_face's_outermost_heavy_atom_ang": 4.0, "binding_energy_eV": {"r²SCAN": 684.91, "RPBE": 684.87, "PBEsol": 684.88}, "shifts": [{"from": "free TaF5's F bonded to Ta (the mean of 5 such atoms, at 693.10 eV in r²SCAN, which lie from 692.56 to 693.46)", "eV": {"r²SCAN": -5.48, "RPBE": -5.38, "PBEsol": -5.29}, "initial-state_part_in_r²SCAN_eV": -2.87, "final-state_part_in_r²SCAN_eV": -2.61}], "in_r²SCAN": {"bader_charge_without_and_with_the_hole_e": [-0.66, 0.02], "species'_gain_of_bader_electrons_with_the_hole": 0.81, "correction_for_the_hole's_images_already_included_eV": -0.15}}, {"line": "Ti 2p3/2", "atom": "Ti4", "which_is": "surface Ti bonded to 5 N, and to F of the species", "atoms_like_it_with_itself": 4, "bond_lengths_ang": {"N": [2.04, 2.07, 2.12, 2.14, 2.21], "species F": [2.18]}, "height_over_the_clean_face's_outermost_heavy_atom_ang": -0.1, "binding_energy_eV": {"r²SCAN": 454.84, "RPBE": 454.85, "PBEsol": 454.85}, "shifts": [{"from": "the substrate's own line", "eV": {"r²SCAN": 0.11, "RPBE": 0.09, "PBEsol": 0.09}, "initial-state_part_in_r²SCAN_eV": 0.2, "final-state_part_in_r²SCAN_eV": -0.09}], "in_r²SCAN": {"bader_charge_without_and_with_the_hole_e": [1.85, 1.47], "correction_for_the_hole's_images_already_included_eV": 0.0}}, {"line": "N 1s", "atom": "N5", "which_is": "surface N bonded to 5 Ti, and to Ta of the species", "atoms_like_it_with_itself": 1, "bond_lengths_ang": {"Ti": [2.09, 2.21, 2.21, 2.21, 2.21], "species Ta": [2.03]}, "height_over_the_clean_face's_outermost_heavy_atom_ang": 0.1, "binding_energy_eV": {"r²SCAN": 397.67, "RPBE": 397.64, "PBEsol": 397.83}, "shifts": [{"from": "the substrate's own line", "eV": {"r²SCAN": 0.46, "RPBE": 0.42, "PBEsol": 0.4}, "initial-state_part_in_r²SCAN_eV": 0.32, "final-state_part_in_r²SCAN_eV": 0.14}], "in_r²SCAN": {"bader_charge_without_and_with_the_hole_e": [-1.83, -1.53], "correction_for_the_hole's_images_already_included_eV": 0.0}}], "agreement_of_the_functionals": {"shifts_whose_sign_they_agree_on": 4, "shifts_whose_sign_they_disagree_on": 0, "other_shifts_within_0.1_eV_of_zero_in_one_or_more": 1, "their_mean_span": "0.17 eV, or 5% of the shifts' mean size"}, "clean_face's_top_atoms'_binding_energies_in_r²SCAN_eV": ["N bonded to 5 Ti, 0.0 Å deep: 396.83", "Ti bonded to 5 N, 0.2 Å deep: 454.80", "N bonded to 6 Ti, 2.2 Å deep: 397.44", "Ti bonded to 6 N, 2.2 Å deep: 454.55"], "structure": {"about": "In Å, with z along the outward normal. The atoms with lines are numbered, and the rest of the species and the slab's nearest atoms follow.", "cell_ang": [[10.77, 0.0, 0.0], [0.0, 10.77, 0.0], [0.0, 0.0, 21.0]], "atoms": ["Ta1 0.00 0.00 0.00", "F2 -0.39 1.93 -0.01", "F3 0.00 0.00 1.90", "Ti4 -0.42 2.17 -2.17", "N5 0.00 0.00 -2.03", "F -1.93 -0.38 -0.01", "F 0.38 -1.93 -0.01", "F 1.93 0.39 -0.01", "N -0.84 4.16 -2.11", "N -0.41 2.07 -4.23", "Ti 0.00 0.00 -4.11", "N 1.67 2.50 -2.13", "N -2.50 1.67 -2.13", "Ti 0.42 -2.17 -2.17", "Ti 2.17 0.43 -2.17", "Ti -2.17 -0.42 -2.17", "Ti -0.83 4.12 -4.25", "Ti 1.25 4.58 -2.25", "Ti -2.92 3.73 -2.25", "Ti 1.65 2.46 -4.26", "Ti -2.46 1.65 -4.26", "N 2.50 -1.67 -2.13", "N -1.67 -2.50 -2.13", "N 0.41 -2.07 -4.23", "N 2.07 0.41 -4.23", "N -2.07 -0.41 -4.23", "N 4.16 0.84 -2.11", "N -4.16 -0.84 -2.11", "N 0.84 -4.16 -2.11", "N 1.24 4.56 -4.24", "N -2.90 3.73 -4.24"]}, "run_times": ["the ground state of a slab in VASP, in PBEsol and then RPBE and then r²SCAN (110 atoms): 2,271 s on 16 vCPUs (AMD EPYC).", "a core hole of a slab in VASP, in PBEsol and then RPBE and then r²SCAN, 5 runs (110 atoms): 2,692 to 4,672 s each on 16 vCPUs (AMD EPYC, Intel Xeon)."]}